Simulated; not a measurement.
{"formula": "Sr2NF", "space_group": "Fd-3m", "property": "point defect", "of": {"defect": "interstitial Sr"}, "method": {"name": "HSE06 supercell at one k-point, with the atoms held where r²SCAN left them after a search in PBEsol, and corrected for its size", "program": "VASP 6.6.1, with our DFT code for the band gap and the permittivities, and pydefect 0.10.1 for the correction", "known_error": "This sort of defect wasn't checked systematically, but donors' levels deeper than 0.1 eV were 0.3 eV from measured ones on average, and anion vacancies' 0.5 eV."}, "notes": ["Charges from +2 to 0 were calculated, in a supercell of 64 atoms whose images lie 10.6 Å apart. There, at one mean-value k-point, away from Γ, VASP relaxed seven defect structures with PBEsol, and then, with r²SCAN, the best at each charge that the defect held. A relaxation stops, often at its first step in the second functional, once it is predicted to gain under 4 meV more in the first or 8 meV in the second, and that gain is counted. One that runs out of steps may have up to 50 meV left. The size correction (after Kumagai and Oba) uses a static permittivity of 21.", "Only its likeliest places were calculated, so a lower one may have been missed. Only the nearest neighbours are listed, so longer bonds may be left out.", "The remaining notes are on the crystal's structure and ground state.", "The gap in r²SCAN is typically 20 to 30% too narrow, by our tests."], "caution": "Some of these results are doubtful; see the notes after them.", "values": {"host_band_gap_eV": 2.45, "stable_charges": [2, 1, 0], "further_charges_may_be_stable": true, "transition_levels": [{"charges": "+2/+1", "above_valence_band_eV": 1.76, "below_conduction_band_eV": 0.69}, {"charges": "+1/0", "above_valence_band_eV": null, "below_conduction_band_eV": null}]}, "structure": {"origin_choice": 2, "cell": {"a": 10.644}, "sites": [["Sr", "32e", 0.2411, 0.2411, 0.2411], ["N", "16c", 0, 0, 0], ["F", "16d", 0.5, 0.5, 0.5]], "relaxed_in": "r²SCAN", "starting_structure": "a calculated one from the Open Quantum Materials Database"}, "ground_state": {"method": "r²SCAN", "program": "our DFT code", "energy_above_hull_meV_per_atom": 0, "magnetic_order": "none"}, "notes_on_the_results": {"notes": ["VASP then ran HSE06 on three of the defect's structures and on the perfect cell, with the atoms held. Those are the states that were stable in r²SCAN or might become so, and the hybrid hasn't tested any other charge. The valence-band top is the perfect cell's highest level, moved by r²SCAN's step from its k-point to the true top, and the gap of 2.4 eV is HSE06's by our DFT code.", "As the Fermi level rises through the gap, the defect's charge goes from +2 to +1, then 0. (+2/+1) lies 1.76 eV above the valence-band top and 0.69 eV below the conduction-band bottom. (+1/0) isn't settled: at a charge of 0, a further electron may well be held like the one before it, but this method can't show by how much. It isn't known whether the defect can turn negative.", "Counting from the valence-band top, the study from r²SCAN's energies, in the same gap, has (+2/+1) at 1.69 eV; (+1/0) not settled. That study's energy at a charge of +1 isn't plain r²SCAN's, whose self-interaction tends to spread a carrier. The trapped electron's energy is taken from its orbital, as calculated in the same structure without that carrier. Not all of that study's levels are settled.", "At a charge of +2, it has 4 N at 2.36 Å and 4 Sr at 2.69 Å. At a charge of +1, with one unpaired electron and 76% of the atoms' spin on four Sr, it has 4 N at 2.34 to 2.44 Å and 4 Sr at 2.70 to 2.76 Å, and one Sr atom has moved 0.8 Å away from it.", "With self-interaction taken out, the study in r²SCAN traps an electron 0.76 eV from the conduction-band bottom, at a charge of +1. Methods can differ by half an eV or more on such a carrier, even on one structure.", "HSE06 often makes so wide a gap too narrow, by a few tenths of an eV or, in the widest, by over 2 eV, so levels may lie further from one edge or both than is given, and one just inside the true gap may be missed.", "Another form of this crystal is 2 meV per atom lower, so this one may be unstable to a distortion that this supercell can't hold."]}, "run_times": {"this_property": ["Our DFT code, r²SCAN single point (16 atoms, 3×3×3 k-mesh): 6 s on 4 vCPUs (AMD EPYC).", "Our DFT code, HSE06 single point with band energies (16 atoms, 3×3×3 k-mesh, bands at 2 k-points): 37 s on 16 vCPUs (AMD EPYC).", "Our DFT code, r²SCAN single point with band energies (16 atoms, 4×4×4 k-mesh, bands at 4 k-points): 9 s on 4 vCPUs (AMD EPYC).", "Our DFT code, r²SCAN DFPT Γ-point phonons, permittivity and Born charges with their ground state (16 atoms, 4×4×4 k-mesh, further k-points of its own for the field's response): 23 s on 16 vCPUs (AMD EPYC).", "pydefect, finite-size charge corrections, 13 runs: 2 to 5 s each on 4 vCPUs, summing to 33 s.", "Its runs, timed or not, include those on the perfect crystal, and the semilocal search for the defect's structures."]}}